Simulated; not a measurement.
{"formula": "NaCeTeS", "space_group": "R3m", "property": "relaxed structure and formation energy", "method": {"name": "r²SCAN+rVV10", "program": "dft"}, "notes": ["A learned potential took the relaxation's first steps, and DFT finished it. No distortion of lower symmetry was looked for, except any that an order of spins or orbitals brings, so the crystal may be unstable against one.", "The values with spin–orbit coupling rest on a further run, with no atom moved and the spins started along c. All the others leave it out.", "The hull is built from a list of measured and predicted phases of these elements, in the same method. Most of those were relaxed by a learned potential and then loosely by DFT, which in a few left the potential's cell as it was.", "The formation energy is relative to bcc Na, fcc Ce, trigonal Te and orthorhombic S₈.", "Our list of phases has no other structure of this formula, so none was compared.", "r²SCAN leaves the 4f electron of trivalent Ce at the Fermi level, which can make an insulator a metal. A partly filled 4f shell has several states in r²SCAN, and a calculation can end in one that is up to 0.1 eV per atom above the lowest.", "Its gap is called direct or indirect in the zone of the magnetic cell, which is twice as large as the crystal's primitive cell and folds its bands.", "r²SCAN+rVV10 can choose the wrong magnetic order, or give one to a crystal that really has none.", "The moment on Ce is the spin alone, without the orbital moment, which opposes the spin and is usually larger."], "caution": "Some of these results are doubtful; see the notes after them.", "structure": {"cell": {"a": 4.353, "c": 20.991}, "sites": [["Na", "3a", 0, 0, 0], ["Ce", "3a", 0, 0, 0.4835], ["Te", "3a", 0, 0, 0.2427], ["S", "3a", 0, 0, 0.75]], "relaxed_in": "r²SCAN+rVV10", "before_relaxation": {"source": "a calculated one from the Open Quantum Materials Database", "space_group": "R3m", "cell": {"a": 4.39, "c": 21.541}, "sites": [["Na", "3a", 0, 0, 0], ["Ce", "3a", 0, 0, 0.485], ["Te", "3a", 0, 0, 0.2438], ["S", "3a", 0, 0, 0.7524]]}}, "values": {"formation_energy_eV_per_atom": -1.794, "energy_above_hull_meV_per_atom": 29, "cohesive_energy_eV_per_atom": 4.56, "band_gap_eV": 0.95, "gap_is_direct": true, "least_direct_gap_eV": 0.95, "density_g_per_cm3": 4.67, "volume_Å3_per_atom": 28.71, "magnetic_order": "antiferromagnetic", "kind_of_order_is_decided_in_this_method": false, "net_moment_μB_per_formula_unit": 0.0, "formation_energy_with_spin_orbit_eV_per_atom": -1.789, "band_gap_with_spin_orbit_eV": 0.88, "dimensions_of_bonding": 3, "is_polar": true, "nearest_neighbours_Å": {"Ce–S": 2.88, "Na–S": 3.06, "Na–Te": 3.15}, "neighbours": {"Na": "3 S at 3.06 Å and 3 Te at 3.15 Å [NaS₃Te₃ octahedron]", "Ce": "3 S at 2.88 Å and 3 Te at 3.18 Å [CeS₃Te₃ octahedron, angles 87 to 98°]", "Te": "3 Na at 3.15 Å and 3 Ce at 3.18 Å", "S": "3 Ce at 2.88 Å and 3 Na at 3.06 Å"}, "lowest_mixture_of_other_formulas": [{"formula": "NaCeS2", "space_group": "R-3m", "share_of_atoms": 0.5, "formation_energy_eV_per_atom": -2.076, "structure_is_from": "the Materials Project"}, {"formula": "NaCeTe2", "space_group": "Fd-3m", "share_of_atoms": 0.5, "formation_energy_eV_per_atom": -1.569, "structure_is_by_analogy": true}], "energy_above_that_mixture_meV_per_atom": 29}, "notes_on_the_results": {"notes": ["The lowest orders that were compared lie within 1 meV per magnetic atom of each other, so in this method the crystal would order only below about 10 K, if at all, unless other pairs of spins couple more strongly.", "Through its 3 Te and 3 S, Na shares edges with 6 Na and 6 Ce, and corners with 6 Ce. Through its 3 Te and 3 S, Ce shares edges with 6 Na and 6 Ce, and corners with 6 Na.", "The magnetic order is undecided, since the lowest states are too close to rank with confidence.", "The gap depends on the order: in r²SCAN+rVV10 and on the same k-points, another state, with a net moment of 1.0 μB per formula unit, has a gap that is 0.09 eV narrower.", "Beside the open 4f shell of trivalent Ce, the gap in r²SCAN+rVV10 usually opens at the 4f levels, and one of this size was typically a third of HSE06's in our tests."], "on_the_method": {"known_error": "On compounds with a large volume per atom in our tests, it missed measured formation enthalpies by 0.06 eV per atom and volumes by 1.7% on average. Its competing phases and elements may have used any of our builds. Put on one zero, their energies agreed within 0.13 meV per atom in nine of ten, but about one magnetic run in fifty ended in another state."}}, "run_times": {"relaxation_and_ground_state": ["The learned potential PET-MAD, first guess at the structure, which DFT may not use (4 atoms): 12 s on 4 vCPUs (AMD EPYC).", "r²SCAN+rVV10 single point, 7 runs (spin-polarised): from 12 s (4 atoms, 196 k-points, light settings) to 59 s (4 atoms, 392 k-points) on 4 vCPUs, summing to 4.2 min.", "r²SCAN+rVV10 single point (8 atoms, 196 k-points, spin-polarised): 51 s on 16 vCPUs (Intel Xeon).", "r²SCAN+rVV10 relaxation (4 atoms, 196 k-points, spin-polarised, 8 steps): 1.8 min on 4 vCPUs (AMD EPYC).", "r²SCAN+rVV10 single point (4 atoms, 196 k-points, light settings): 3 s on 4 vCPUs (AMD EPYC).", "r²SCAN+rVV10 single point with band energies, 2 runs (8 atoms, 196 k-points, spin-polarised): 43 s (bands at 166 k-points) and 50 s (bands at 23 k-points) on 16 vCPUs.", "r²SCAN+rVV10 single point with band energies (8 atoms, 60 k-points, bands at 10 k-points, spin-polarised): 58 s on 4 vCPUs (AMD EPYC).", "r²SCAN+rVV10+SOC single point with band energies (8 atoms, 60 k-points, bands at 10 k-points): 2.7 min on 16 vCPUs (Intel Xeon).", "Together these used 1.8 vCPU-hours."]}}